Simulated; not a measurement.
{"formula": "ZrRuZn11", "space_group": "C2/m", "property": "orbital make-up of the electronic states", "method": {"name": "r²SCAN, with Löwdin's projections of the states", "program": "our DFT code", "known_error": "In our tests on 61 crystals, our DFT code and VASP agreed within 0.05 eV on a centre and 1 point on a share nine times in ten, but another choice of orbitals often changes a share by 10 to 60% of itself, and typically moves a centre by 0.1 eV, or by 0.3 for an early metal's d and 0.7 for a metal's p."}, "notes": ["Our DFT code projects the states on free atoms' orbitals, made orthogonal by Löwdin's method, and our own script averages over energy, so counts and shares are approximate.", "A shell's centre is the mean energy of the middle 80% of its filled states, over all its element's atoms, and its marks are the means around their 10% and 90% points. Its count includes its share of the bonds, so a formally empty shell has one too.", "In our tests against measurement (in arXiv:1505.05245 and arXiv:2007.11150), r²SCAN put the d states of Zn and Cd 1.6 to 3.2 eV too high.", "Energies are from the Fermi level, and states are counted down to −12 eV, or −17 for Zr 4d and Zn 3d. A shell may have gaps between its marks, so its centre is a mean and needn't be a level. Weight in a distant band can pull a mark far out, and the centre too.", "Densities of states are of both spins, and are converged to about 5%, except beside narrow peaks and in dips. Those at the Fermi level are averaged over about 0.1 eV, so beside a steep edge they take in its tail."], "caution": "Some of these results are doubtful; see the notes after them.", "values": {"filled_shells": {"Zr 4d": {"electrons_per_atom": 3.6, "centre_eV": -1.88, "lower_mark_eV": -5.9, "upper_mark_eV": -0.3}, "Ru 4d": {"electrons_per_atom": 8.0, "centre_eV": -2.19, "lower_mark_eV": -5.2, "upper_mark_eV": -0.6}, "Zn 3d": {"electrons_per_atom": 10.0, "centre_eV": -7.67, "lower_mark_eV": -8.4, "upper_mark_eV": -7.1}}, "states_at_the_fermi_level_per_eV_per_atom": 0.38, "mean_states_per_eV_per_atom_in_ranges_from_the_fermi_level": {"−1.5 to 0 eV": 0.43, "−0.3 to 0 eV": 0.4, "0 to 0.3 eV": 0.32, "0 to 1.5 eV": 0.32}, "shares_at_the_fermi_level_percent": {"Zr 4d": 28, "Ru 4d": 20, "Zn 3d": 2, "the rest": 49}, "states_at_the_fermi_level_per_eV_per_atom_of_its_element": {"Zr 4d": 1.36, "Ru 4d": 0.98, "Zn 3d": 0.011}}, "structure": {"cell": {"a": 5.083, "b": 12.431, "c": 6.503, "beta": 111.53}, "sites": [["Zr", "2a", 0, 0, 0], ["Ru", "2c", 0, 0, 0.5], ["Zn", "2d", 0, 0.5, 0.5], ["Zn", "4e", 0.25, 0.25, 0], ["Zn", "8j", 0.1059, 0.3935, 0.2121], ["Zn", "8j", 0.1569, 0.173, 0.3528]], "relaxed_in": "r²SCAN", "starting_structure": "a calculated one from the Alexandria database"}, "ground_state": {"method": "r²SCAN", "program": "our DFT code", "energy_above_hull_meV_per_atom": 75, "magnetic_order": "none"}, "notes_on_the_results": {"notes": ["Within 1.5 eV of the Fermi level the density of states, per eV and atom and averaged over about 0.1 eV, is highest (0.54) at −0.75 eV. Within 1.5 eV of the Fermi level it is lowest (0.27) at the upper end of that range.", "The rest of the states lies in shells that aren't named, such as most elements' outer s, or in no orbital, as between the atoms. At the Fermi level it is so large that the named shells are a poor description. Most metals' empty p shells aren't projected on, so their neighbours' counts and shares take in part of that weight."]}, "run_times": {"this_property": ["Our DFT code, r²SCAN single point with density of states (13 atoms, 384 k-points, 2,475-point k-mesh for the density of states): 1.9 min on 16 vCPUs (Intel Xeon)."]}}